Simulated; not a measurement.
{"formula": "Li2VO2(PO4)", "space_group": "Pna2_1", "property": "piezoelectric response", "method": {"name": "r²SCAN, from the Berry phases and stresses of strained cells, the Born charges and the vibrations at Γ, at 0 K", "program": "dft", "known_error": "In our tests of r²SCAN on three crystals like wurtzite, d₃₃ was 2 to 20% from the measured one, and a soft crystal's coefficients, or those whose electrons' and atoms' parts largely cancel, can be much further off."}, "notes": ["The coefficients are the independent ones of one domain, in Voigt's notation, with x along a and y in the plane of a and b. e is for a held strain, and d for a free crystal. Both change sign in the inverted crystal.", "The remaining notes are on the crystal's structure and ground state.", "In a chromate or an alkali metal's vanadate, the gap in r²SCAN can be too wide, as four were by 15 to 23% in our tests."], "caution": "Some of these results are doubtful; see the notes after them.", "structure": {"cell": {"a": 10.295, "b": 4.63, "c": 8.52}, "sites": [["Li", "4a", 0.0885, 0.0262, 0], ["Li", "4a", 0.1317, 0.5343, 0.2976], ["V", "4a", 0.1094, 0.481, 0.6792], ["P", "4a", 0.2181, 0.0827, 0.4809], ["O", "4a", 0.0121, 0.2992, 0.1501], ["O", "4a", 0.0489, 0.2564, 0.8064], ["O", "4a", 0.0817, 0.232, 0.4894], ["O", "4a", 0.2125, 0.7361, 0.1182], ["O", "4a", 0.215, 0.757, 0.49], ["O", "4a", 0.221, 0.6876, 0.8236]], "relaxed_in": "r²SCAN", "starting_structure": "a calculated one from the Materials Project"}, "values": {"largest_longitudinal_e_C_per_m2": 0.51, "largest_longitudinal_d_pC_per_N": 4.8, "largest_shear_d_pC_per_N": 10.6, "size_of_hydrostatic_d_pC_per_N": 2.7, "largest_longitudinal_g_mV_m_per_N": 61.4, "largest_thickness_coupling_k2_percent": 2.4, "largest_shear_thickness_coupling_k2_percent": 6.5, "largest_clamped_film_e31f_C_per_m2": 0.48, "largest_harvesting_figure_GPa": 3.0, "e_C_per_m2": {"e15": 0.07, "e24": 0.48, "e31": 0.15, "e32": 0.33, "e33": 0.05}, "d_pC_per_N": {"d15": 1.5, "d24": 10.6, "d31": 1.1, "d32": 2.0, "d33": -0.5}, "elastic_constants_GPa": {"C11": 105, "C12": 24.2, "C13": 48.4, "C22": 158, "C23": 34.2, "C33": 154, "C44": 45.2, "C55": 45.1, "C66": 34.3}}, "ground_state": {"method": "r²SCAN", "program": "dft", "energy_above_hull_meV_per_atom": 4, "magnetic_order": "none"}, "notes_on_the_results": {"notes": ["The longitudinal e is largest in size along (x, y, z) = (0.00, 0.81, 0.59), at +0.51 C/m². Of that, +0.01 comes from the electrons with the atoms held, and +0.50 from the atoms' shifts.", "A plate's most nearly longitudinal thickness vibration has a coupling k² of up to 2.4%, with the plate's normal along (x, y, z) = (0.00, 0.79, 0.61). Along it, the static permittivity with the cell held is 8.4, and the stiffness against stretching is 142 GPa. A shear thickness vibration's k² is up to 6.5%, with the normal along b. Its motion is along (x, y, z) = (0.00, 0.00, 1.00), with an e of 0.48 C/m² in size and a stiffness at zero field of 45.2 GPa. The static permittivity along that normal is 8.2.", "In a film that its substrate holds in the plane, the transverse coefficient e₃₁,f, which is the charge on its faces for a stretch in the plane, is up to 0.48 C/m² in size, with the film's normal along (x, y, z) = (0.00, 0.87, 0.49). With that normal, e₃₁,f is −0.48 C/m² for a stretch along (x, y, z) = (0.00, −0.49, 0.87), against −0.07 for one across that. Of the −0.48, +0.06 comes from the electrons with the atoms held, and −0.54 from the atoms' shifts. The harvesting figure e₃₁,f²/ε is up to 3.0 GPa, with the normal along (x, y, z) = (0.00, 0.87, 0.50), where the film's relative permittivity is 8.6.", "In size, the largest longitudinal d is 4.8 pC/N, along (x, y, z) = (0.00, 0.82, 0.57). The largest voltage coefficient g of a plate with electrodes on its faces, which is d over the free crystal's permittivity, both along its normal, is 61.4 mV m/N, along (x, y, z) = (0.00, 0.82, 0.57). The largest shear coefficient of any cut is 10.6 pC/N in size, with the field along b, and the shear in a plane that contains the field. The hydrostatic coefficient, which is the polarisation that an equal pressure on all sides gives, is 2.7 pC/N in size. For a field along the polar axis, in whichever sense gives the larger result, the least of the three principal strain coefficients is −0.5 pC/N. That is no further from zero than its error of 0.8 pC/N, so its sign isn't settled."]}, "run_times": {"this_property": ["r²SCAN DFPT Γ-point phonons, permittivity and Born charges with their ground state (40 atoms, 45 k-points, further k-points of its own for the field's response): 4.7 min on 16 vCPUs (Intel Xeon).", "r²SCAN single point with Berry-phase polarisation, 7 runs (40 atoms, 54 k-points): 12 to 33 s each on 16 vCPUs (Intel Xeon), summing to 2.4 min.", "Together these used 1.9 vCPU-hours."]}}